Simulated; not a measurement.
{"formula": "ZnTe", "space_group": "P6_3mc", "property": "point defect", "of": {"defect": "Zn vacancy", "site": ["Zn", "2b", "1/3", "2/3", 0.1248]}, "method": {"name": "HSE06 supercell at one k-point, with the atoms held where r²SCAN+rVV10 left them after a search in PBEsol, and corrected for its size", "program": "VASP 6.6.1, with our DFT code for the band gap and the permittivities, and pydefect 0.10.1 for the correction", "known_error": "This sort of defect wasn't checked systematically, but donors' levels deeper than 0.1 eV were 0.3 eV from measured ones on average, and anion vacancies' 0.5 eV; it binds localised holes less deeply than our study in r²SCAN, by up to 2 eV in the widest gaps."}, "notes": ["Charges from +2 to −2 were calculated, in a supercell of 112 atoms whose images lie 11.4 Å apart. There, at one mean-value k-point, away from Γ, VASP relaxed 27 defect structures with PBEsol, and then, with r²SCAN+rVV10, the best at each charge that the defect held. A relaxation stops, often at its first step in the second functional, once it is predicted to gain under 4 meV more in the first or 8 meV in the second, and that gain is counted. One that runs out of steps may have up to 50 meV left. The size correction (after Kumagai and Oba) uses a static permittivity of 10.2 to 10.3 by axis. Of three sites it is on the one that is lowest at a charge of −2, by 0.02 and 0.03 eV in PBEsol. Its other charges were started only there, and on another site its levels may differ. Of the four sites that Zn has, only three were calculated.", "At a charge of 0 or above, the vacancy's holes can bond the anions around it in many ways. So further starting structures brought those anions together, or moved one towards the empty site. The most promising new structures, if any, were also relaxed in r²SCAN+rVV10, and count where it finds them clearly lower. A still lower one isn't ruled out.", "Each charge's spin was chosen at a k-point that splits degenerate levels, and in PBEsol unless another came close there, so a higher one may be the true one.", "The remaining notes are on the crystal's structure and ground state.", "A crystal with this formula and space group has been made, but this one began from another, predicted structure, and needn't have the same arrangement of atoms.", "The gap in r²SCAN+rVV10 is typically 20 to 30% too narrow, by our tests.", "With spin–orbit coupling a gap in r²SCAN+rVV10 is usually too narrow, so it needn't be nearer the real one than the gap without."], "caution": "Some of these results are doubtful; see the notes after them.", "structure": {"cell": {"a": 4.297, "c": 28.127}, "sites": [["Zn", "2a", 0, 0, 0], ["Zn", "2b", "1/3", "2/3", 0.1248], ["Zn", "2b", "1/3", "2/3", 0.3752], ["Zn", "2b", "1/3", "2/3", 0.7499], ["Te", "2a", 0, 0, 0.0936], ["Te", "2b", "1/3", "2/3", 0.2184], ["Te", "2b", "1/3", "2/3", 0.4687], ["Te", "2b", "1/3", "2/3", 0.8438]], "relaxed_in": "r²SCAN+rVV10", "starting_structure": "a guess, made by putting other elements into another crystal's structure, and relaxing or resizing it with learned potentials"}, "values": {"host_band_gap_eV": 2.33, "stable_charges": [0, -1, -2], "transition_levels": [{"charges": "0/-1", "above_valence_band_eV": null, "below_conduction_band_eV": null}, {"charges": "-1/-2", "above_valence_band_eV": 0.64, "below_conduction_band_eV": 1.69}]}, "ground_state": {"method": "r²SCAN+rVV10", "program": "our DFT code", "energy_above_hull_meV_per_atom": 0, "magnetic_order": "none"}, "notes_on_the_results": {"notes": ["VASP then ran HSE06 on five of the defect's structures and on the perfect cell, with the atoms held. Those are the states that were stable in r²SCAN or might become so, and the hybrid hasn't tested any other charge. The valence-band top is the perfect cell's highest level, moved by r²SCAN's step from its k-point to the true top, and the gap of 2.3 eV is HSE06's by our DFT code. These values leave out spin–orbit coupling, which narrows the ground state's gap by 0.27 eV.", "A carrier is widely spread in the hybrid. In so small a cell its exchange with itself and the size correction then make its level too deep, so that isn't settled. In our tests such acceptors came out 0.15 to 0.35 eV deeper than measured.", "As the Fermi level rises through the gap, the defect's charge goes from 0 to −1, then −2. (0/−1) isn't settled, and came out 0.13 eV above the valence-band top and 2.20 eV below the conduction-band bottom. (−1/−2) lies 0.64 eV above the valence-band top and 1.69 eV below the conduction-band bottom. No positive state was found to be stable in the gap (though the crossing (+1/0) lies only 0.06 eV inside the valence band).", "Counting from the valence-band top, the study from r²SCAN+rVV10's energies, in the same gap, has (0/−1) not settled; (−1/−2) at 0.76 eV. That study's energy at a charge of −1 isn't plain r²SCAN's, whose self-interaction tends to spread a carrier. The trapped hole's energy is taken from its orbital, as calculated in the same structure without that carrier.", "At a charge of −2, its 4 nearest Te (at first 2.63 Å away) move about 0.2 Å inwards. At a charge of −1, with one unpaired electron and 48% of the atoms' spin on two Te, its 4 nearest Te (at first 2.63 Å away) move about 0.2 Å inwards. At a charge of 0, with two unpaired electrons and 49% of the atoms' spin on four Te, its 4 nearest Te (at first 2.63 Å away) move about 0.2 Å inwards.", "At a charge of 0 a carrier has a wide orbital, which in so small a cell gains up to 0.04 eV too much by exchange with itself, so it may be bound that much less. With self-interaction taken out, the study in r²SCAN traps a hole 0.76 eV from the valence-band top, at a charge of −1. Methods can differ by half an eV or more on such a carrier, even on one structure.", "Another form of this crystal is 1 meV per atom lower, so this one may be unstable to a distortion that this supercell can't hold."]}, "run_times": {"this_property": ["Our DFT code, r²SCAN single point, 2 runs (16 atoms): 14 s (27 k-points) and 42 s (162 k-points) on 4 vCPUs (AMD EPYC).", "Our DFT code, r²SCAN single point with band energies (16 atoms, 27 k-points, bands at 32 k-points): 18 s on 16 vCPUs (AMD EPYC).", "Our DFT code, r²SCAN single point with band energies (16 atoms, 27 k-points, bands at 3 k-points): 12 s on 4 vCPUs (AMD EPYC).", "Our DFT code, HSE06 single point with band energies (16 atoms, 27 k-points, bands at 1 k-point): 2.3 min on 16 vCPUs (Intel Xeon).", "Our DFT code, r²SCAN single point with band energies (16 atoms, 49 k-points, bands at 4 k-points): 15 s on 4 vCPUs (Intel Xeon).", "Our DFT code, r²SCAN DFPT Γ-point phonons, permittivity and Born charges with their ground state (16 atoms, 49 k-points, 200-point k-mesh for the density and further k-points of its own for the field's response): 2.6 min on 16 vCPUs (Intel Xeon).", "pydefect, finite-size charge corrections, 33 runs: 2 to 5 s each on 4 vCPUs, summing to 96 s.", "Its runs, timed or not, include those on the perfect crystal, and the semilocal search for the defect's structures."]}}